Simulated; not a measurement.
{"formula": "EuCd2As2", "space_group": "P-3m1", "property": "relaxed structure and formation energy", "method": {"name": "r²SCAN+rVV10", "program": "dft", "known_error": "On compounds with a large volume per atom in our tests, it missed measured formation enthalpies by 0.06 eV per atom and volumes by 1.7% on average. Its competing phases and elements may have used one too. Put on one zero, their energies agreed within 0.13 meV per atom in nine of ten, but about one magnetic run in fifty ended in another state."}, "notes": ["A learned potential took the relaxation's first steps, and DFT finished it. No distortion of lower symmetry was looked for, except any that an order of spins or orbitals brings, so the crystal may be unstable against one.", "The hull is built from a list of measured and predicted phases of these elements, in the same method. Most of those were relaxed by a learned potential and then loosely by DFT, which in a few left the potential's cell as it was.", "Our list of phases has no other structure of this formula, so none was compared.", "r²SCAN can make the volume of a compound of divalent Eu 5% too small."], "caution": "Some of these results are doubtful; see the notes after them.", "structure": {"cell": {"a": 4.44, "c": 7.215}, "sites": [["Eu", "1a", 0, 0, 0], ["Cd", "2d", "1/3", "2/3", 0.3651], ["As", "2d", "1/3", "2/3", 0.757]], "relaxed_in": "r²SCAN+rVV10", "before_relaxation": {"source": "a calculated one from the Materials Project", "space_group": "P-3m1", "cell": {"a": 4.47, "c": 7.278}, "sites": [["Eu", "1a", 0, 0, 0], ["Cd", "2d", "1/3", "2/3", 0.3652], ["As", "2d", "1/3", "2/3", 0.7557]]}}, "values": {"formation_energy_eV_per_atom": -0.781, "energy_above_hull_meV_per_atom": 0, "cohesive_energy_eV_per_atom": 3.02, "band_gap_eV": 0.0, "states_at_fermi_level_per_eV_per_atom": 0.04, "unenhanced_sommerfeld_coefficient_mJ_per_K2_per_mol_of_atoms": 0.1, "density_g_per_cm3": 7.1, "volume_Å3_per_atom": 24.63, "magnetic_order": "ferromagnetic", "kind_of_order_is_decided_in_this_method": false, "net_moment_μB_per_formula_unit": 6.99, "dimensions_of_bonding": 3, "is_polar": false, "nearest_neighbours_Å": {"Cd–As": 2.71, "Eu–As": 3.11}, "neighbours": {"Eu": "6 As at 3.11 Å and 6 Cd at 3.68 Å [EuAs₆ octahedron]", "Cd": "4 As (3 at 2.71 and 1 at 2.83 Å), 3 Cd at 3.22 Å and 3 Eu at 3.68 Å [CdAs₄ tetrahedron]", "As": "4 Cd (3 at 2.71 and 1 at 2.83 Å) and 3 Eu at 3.11 Å"}, "lowest_mixture_of_other_formulas": [{"formula": "Eu2Cd2As3", "space_group": "C2/m", "share_of_atoms": 0.7, "formation_energy_eV_per_atom": -0.944, "structure_is_from": "the Materials Project"}, {"formula": "Cd3As2", "space_group": "I4_1/acd", "share_of_atoms": 0.25, "formation_energy_eV_per_atom": -0.152, "structure_is_from": "the Materials Project"}, {"formula": "Cd", "share_of_atoms": 0.05}], "energy_above_that_mixture_meV_per_atom": -82}, "measured": ["The measured electron mass is 0.07 mₑ, a density-of-states mass, at a low temperature, from four transport coefficients, on a single crystal (Nelson et al., arXiv:2403.02556, 2024).", "The measured magnetic order is antiferromagnetic, in an A-type pattern, k = (0, 0, 1/2), at 2.3 K, by resonant elastic x-ray scattering, on a single crystal (Rahn et al., arXiv:1803.07061, 2018).", "The measured Néel temperature is 9.5 K, from the magnetic susceptibility, on a single crystal (Santos-Cottin et al., arXiv:2301.08014, 2023).", "The measured direction of the moments is in the basal plane, at 2.3 K, by resonant elastic x-ray scattering, on a single crystal (Rahn et al., arXiv:1803.07061, 2018).", "The measured effective moment of the f ion is 7.82 μB, fitted from 50 to 250 K, from the magnetic susceptibility, on a single crystal (Kuthanazhi et al., arXiv:2211.09179, 2022).", "The measured bulk modulus is 60 GPa, by x-ray diffraction under pressure, on a powder (Jose et al., Physical Review B, 2023).", "The measured electronic permittivity is 11.8, in the basal plane, at 10 K, by infrared reflectance and transmission, on a single crystal (Nasrallah et al., arXiv:2409.18722, 2024).", "A measured gap includes the effects of vibrations and of spin–orbit coupling, which usually narrow it, and an optical one is lower again by the exciton's binding. Where the gap is indirect, a value that isn't said to be direct or indirect may be the lowest direct gap.", "A real order can be non-collinear, or repeat over a longer distance than any of the few arrangements that are calculated.", "Measured: saturation moment per atom 1.42 μB (trigonal layered, in a saturating field, 2 K, SQUID magnetisation).", "Measured: saturation moment per atom 1.4 μB (trigonal layered, 4 K, magnetometry)."], "notes_on_the_results": {"notes": ["The states at the Fermi level are averaged over about 0.1 eV. Its bands overlap so little that this average may be what gives it most of them, so they and the Sommerfeld coefficient are only rough.", "The formation energy is relative to distorted bcc Eu (antiferromagnetic in r²SCAN+rVV10), hcp Cd and grey As.", "The relaxed crystal is itself among the listed phases, one from the Materials Project, and the Materials Project or the COD lists a sample in its space group.", "The magnetic order is undecided, since the lowest states are too close to rank with confidence.", "It has no gap, as the valence and conduction bands overlap, by at least 0.18 eV. r²SCAN puts europium's filled 4f states too high, which often closes a gap, and then makes its magnetic order unreliable. In that functional the crystal's electrons nearly fill whole bands, so the real one may well be a semiconductor.", "r²SCAN+rVV10 can choose the wrong magnetic order in a metal."]}, "run_times": {"relaxation_and_ground_state": ["r²SCAN+rVV10 single point, 4 runs (5 atoms, spin-polarised): from 7 s (100 k-points) to 20 s (384 k-points, light settings) on 4 vCPUs, summing to 48 s.", "r²SCAN+rVV10 single point, 7 runs (spin-polarised): from 7 s (10 atoms, 192 k-points, light settings) to 22 s (20 atoms, 128 k-points, light settings) on 16 vCPUs (AMD EPYC), summing to 79 s.", "r²SCAN+rVV10 relaxation (5 atoms, 375 k-points, spin-polarised, 5 steps): 6 s on 16 vCPUs (AMD EPYC).", "r²SCAN+rVV10 single point with band energies, 3 runs (5 atoms, 900 k-points, spin-polarised): from 10 s (bands at 9 k-points) to 32 s (bands at 738 k-points) on 16 vCPUs (AMD EPYC), summing to 55 s.", "Together these used 41 vCPU-minutes."]}}